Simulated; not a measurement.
{"formula": "HoAu2", "space_group": "I4/mmm", "property": "relaxed structure and ground state", "method": {"name": "SCAN", "program": "VASP 6.6.1", "in_general": "The crystal is relaxed with density functional theory in VASP, a plane-wave PAW code, using SCAN, a meta-GGA functional, with spin. DFT starts from a learned potential's guess (PET-MAD or PET-OMat) where that lies near the starting structure, and from the starting structure too where the guess goes far. A few collinear magnetic orders are tried wherever a moment survives, and the relaxation keeps the starting symmetry unless such an order lowers it. All this is at 0 K, for perfectly ordered crystals, without zero-point energy, spin–orbit coupling, a Hubbard U or long-range dispersion forces. VASP gives the energies, forces and stresses, and our own optimiser moves the atoms and the cell, with the stress corrected for the finite cutoff.", "caveats": ["Holding 4f in the core can leave false steps in formation energy against La and Lu, which keep it in the valence. We haven't measured them in SCAN. A frozen 4f shell overstates the lanthanides' contraction. In our r²SCAN tests against measured cells, insulators' volumes were typically 2% too large with Pr or Nd and 1 to 2% too small with Dy to Tm, against 0.5% too large with Y, La or Lu.", "Our PAW files hold the 4f electrons of Ho in the core, as those of a trivalent ion, so its 4f moments and levels are left out unless a method treats that shell by name."]}, "notes": ["Ho is calculated as trivalent, with its 4f electrons held in the core, so their moment and levels are left out.", "Holding 4f in the core can leave false steps in formation energy against La and Lu, which keep it in the valence. We haven't measured them in SCAN. A frozen 4f shell overstates the lanthanides' contraction. In our r²SCAN tests against measured cells, insulators' volumes were typically 2% too large with Pr or Nd and 1 to 2% too small with Dy to Tm, against 0.5% too large with Y, La or Lu."], "structure": {"cell": {"a": 3.671, "c": 8.874}, "sites": [["Ho", "2a", 0, 0, 0], ["Au", "4e", 0, 0, 0.3349]], "relaxed_in": "SCAN", "starting_structure": "a measured one from the Crystallography Open Database", "before_relaxation": {"space_group": "I4/mmm", "cell": {"a": 3.677, "c": 8.94}, "sites": [["Ho", "2a", 0, 0, 0], ["Au", "4e", 0, 0, 0.333]]}}, "values": {"volume_Å3_per_atom": 19.93, "density_g_per_cm3": 15.52, "formation_energy_eV_per_atom": -1.075, "band_gap_eV": 0.0, "magnetic_order_without_4f_moments": "none"}, "measured": ["Measured at an unlisted temperature: a = 3.677 Å and c = 8.940 Å (Atoji, The Journal of Chemical Physics, 1972; COD 1510419). The relaxed volume is 1.1% smaller. In the measured cell, the relaxed fractional coordinates put every atom within 0.02 Å of its measured place."], "notes_on_the_results": {"notes": ["Relaxed HoAu₂: space group I4/mmm, 3 atoms in the primitive cell, 19.93 Å³ per atom, 15.52 g/cm³", "Neighbours: Ho has 10 Au (2 at 2.97 and 8 at 2.98 Å) and 4 Ho at 3.67 Å. Au has 5 Au (1 at 2.93 and 4 at 3.00 Å) and 5 Ho (1 at 2.97 and 4 at 2.98 Å).", "Formation energy: −1.075 eV per atom, from hcp Ho (space group P6_3/mmc, with weak ferromagnetic 5d moments in SCAN) and fcc Au (space group Fm-3m).", "Magnetism: no moments. No lower state came from starting with parallel spins. Ho's 4f moment is left out, since its 4f electrons are held in the core.", "Band gap (SCAN): none, so it is a metal. The density of states at the Fermi level, averaged over about 0.1 eV, is 0.31 per eV per atom."]}, "run_times": {"this_calculation": ["VASP, SCAN single point, 3 runs (3 atoms, light settings): from 35 s (400 k-points) to 66 s (400 k-points, spin-polarised) on 4 vCPUs (AMD EPYC), summing to 2.4 min.", "The learned potential PET-OMat, finite-difference Hessian to precondition DFT's relaxation, 2 runs (3 atoms): 10 s each on 4 vCPUs (AMD EPYC).", "VASP, SCAN relaxation (3 atoms, 400 k-points, 3 steps): 2.4 min on 4 vCPUs (AMD EPYC).", "VASP, SCAN relaxation (3 atoms, 1,944 k-points, 3 steps): 1.9 min on 16 vCPUs (Intel Xeon).", "VASP, SCAN single point with band energies (3 atoms, 864 k-points, bands at 172 k-points): 2.5 min on 4 vCPUs (AMD EPYC).", "Together these used 60 vCPU-minutes."]}}